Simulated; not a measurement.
{"formula": "Ca2Ir2Si2B", "space_group": "C2/m", "property": "electric field gradients and quadrupole couplings", "method": {"name": "r²SCAN", "program": "dft", "known_error": "These runs use's own PAW data, which differ from the ground state's."}, "notes": ["The gradients are for atoms at rest. Vzz is the tensor's principal value of largest size. A coupling is the size of eQVzz/h, for the isotope's tabulated quadrupole moment Q (Stone, IAEA, INDC(NDS)-0833, 2021).", "Spin–orbit coupling is left out, which can move the gradients at and beside Ir. In our tests it moved some heavy elements' by next to nothing, and Bi's in Bi₂Se₃ by over half."], "caution": "Some of these results are doubtful; see the notes after them.", "structure": {"cell": {"a": 10.811, "b": 4.167, "c": 7.121, "beta": 129.41}, "sites": [["Ca", "4i", 0.4308, 0, 0.1657], ["Ir", "4i", 0.2092, 0, 0.3181], ["Si", "4i", 0.1512, 0, 0.5915], ["B", "2a", 0, 0, 0]], "relaxed_in": "r²SCAN", "starting_structure": "a calculated one from the Alexandria database"}, "values": {"sites": {"Ca": {"Vzz_1e21_V_per_m2": -0.78, "asymmetry": 0.57, "isotope": "43Ca", "quadrupole_coupling_size_MHz": 0.765, "highest_NQR_line_MHz": 0.158}, "Ir": {"Vzz_1e21_V_per_m2": 6.29, "asymmetry": 0.95, "Vzz_axis": "along c", "isotope": "191Ir", "quadrupole_coupling_size_MHz": 124, "highest_NQR_line_MHz": 70.7}, "Si": {"Vzz_1e21_V_per_m2": 3.46, "asymmetry": 0.77}, "B": {"Vzz_1e21_V_per_m2": -2.48, "asymmetry": 0.3, "isotope": "11B", "quadrupole_coupling_size_MHz": 2.43, "highest_NQR_line_MHz": 1.23}}}, "ground_state": {"method": "r²SCAN", "program": "dft", "energy_above_hull_meV_per_atom": 0, "magnetic_order": "none"}, "notes_on_the_results": {"notes": ["By Löwdin's projections in the DFT code, Ir's d orbitals hold 7.99 electrons, and dxy + dx²−y² − (dxz + dyz)/2 − dz² is +0.02, with z along the axis of Vzz. These counts move charge from anions to cations, so they compare only between sites with like neighbours, and to about 0.03 electron. A positive imbalance makes Vzz more positive, but uneven p orbitals, which aren't counted, often outweigh it.", "The gradient at Ir is less sure than the known error says.", "At Ca, Si and B, a coarser mesh of k-points may change the gradient by up to a quarter, or by 0.04 × 10²¹ V/m² where it is small.", "Where the asymmetry is near 1, Vzz's sign and axis say little."]}, "run_times": {"this_property": ["r²SCAN single point with electric field gradients (7 atoms, 3,200 k-points): 2.8 min on 4 vCPUs (Intel Xeon).", "r²SCAN single point with electric field gradients on a coarser k-mesh as a check (7 atoms, 1,512 k-points): 48 s on 4 vCPUs (Intel Xeon).", "r²SCAN single point (7 atoms, 720 k-points): 10 s on 16 vCPUs (AMD EPYC).", "Together these used 17 vCPU-minutes."]}}